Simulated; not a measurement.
{"material": "amorphous SiO₂/largely crystalline HfO₂ with an oxide layer of 50% Mg and 50% Sc, at 10.9×10¹⁴ cations/cm²", "family": "thinner and thicker dipole layers between amorphous silica and largely crystalline hafnia", "design": {"dopant": "Sc", "codopant": "Mg", "share": 50, "cations": 12}, "added_cations_1e14_per_cm2": {"Mg": 5.44, "Sc": 5.44}, "method": "Learned potentials made this structure. NEP89 quenched the two films, and PET-MAD relaxed them, and then, with every mass set to 25 u, melted the middle of the stack at 5000 K, held it at 3200 K for 4.5 ps, cooled it to 1400 K in 9 ps and then to 100 K, and relaxed it. r²SCAN at 500 eV (PAW, Γ point, dipole correction) then relaxed it for up to 12 steps, towards 0.12 eV/Å. Atoms tagged 0 stayed where the potentials put them, and those tagged 2 moved as one body. The undoped stacks' and crystalline oxides' values were calculated beforehand in the DFT code, with the same PAW files. A threshold shift is the vacuum step of a blank, which is the same stack with a layer of HfO₂, less this stack's. The blank's layer has as many cations as this one. What HSE06 adds to the blank is taken from a blank with eight. No cell was tested for whether bonds still join the silica to the hafnia.", "check_against_measurements": "At this dose the method failed its check. With La, Al and Y, mean shifts from the blank were 0.37 V off, where predicting no shift gives 0.29, though the three came out in the measured order. From the stack with no layer, which wasn't the check's zero, they were 0.20 V off. The measured values were interpolated or scaled from other doses, and the other elements and quantities are unchecked at this one. Measured with Mg alone, in other stacks: −0.2 V (Ritzenthaler et al., ICICDT 2015) and −0.5 V (Sato et al., VLSI Symposium 2008), both at unknown doses. Measured with Sc alone, in other stacks: −0.05 V for a whole film of its oxide, with fixed charge taken out (Adachi et al., ECS Transactions 11(4), 157, 2007).", "limits": "There is no silicon channel, gate metal or fixed charge, and the layer was put at the interface by hand. The potentials have no explicit long-range electrostatics. PET-MAD's energies favour large dipoles more than r²SCAN's do, so it probably exaggerates differences between layers. The slab's free faces can set its gap. The melt's height is fixed by an assumed volume for each oxide, which the added thickness mostly repeats.", "note": "This is one small glass. Its step scatters from glass to glass by 0.6 to 1.2 V, depending on the layer, so only the mean of many is a prediction. A state's shares are as the DFT code divides it among the atoms, and another division would give other shares.", "zero_of_the_shifts": "The blank only adds HfO₂ to HfO₂, which should shift nothing, yet its vacuum step lies 0.41 ± 0.05 V from that of the stack with no layer, for an unknown cause. So the zero of these shifts is unsure by about that much, and those from the blank were mostly more negative than the measured ones.", "threshold_shift_of_all_cells_V": {"mean": -0.558, "standard_error": 0.078, "cells": 127, "mean_from_the_stack_with_no_layer": -0.146}, "r2SCAN": {"vacuum_step_hafnia_less_silica_eV": -1.262, "slab_gap_eV": 3.541, "highest_filled_state_shares": {"O": 0.93, "Si": 0.03, "Hf": 0.01, "Mg": 0.01, "Sc": 0.02}, "lowest_empty_state_shares": {"O": 0.25, "Si": 0.0, "Hf": 0.16, "Mg": 0.0, "Sc": 0.59}, "threshold_shift_V": -0.208, "largest_force_left_eV_per_angstrom": 0.106, "dopants": {"Mg": {"effective_coordination_number": 4.32, "oxygen_bond_angstrom": 2.017, "share_of_its_oxygens_on_Si": 0.55, "share_of_its_oxygens_on_Hf": 0.41}, "Sc": {"effective_coordination_number": 4.53, "oxygen_bond_angstrom": 2.064, "share_of_its_oxygens_on_Si": 0.23, "share_of_its_oxygens_on_Hf": 0.64}}, "Si_O_Si_bridges": 41, "oxygens_on_one_Si": 14, "O_O_bonds": 0}, "structure_from_the_learned_potentials": {"cell_angstrom": [10.5, 10.5, 29.0], "elements": "O O O O O Si Si O Si Si Si O Si Si O O O Si O Si Si O O Si Si Si O O O O O Si O O O O O O O O Si O O O Si O O O O O O O O Si O O O Si Si O Si Si Si O Si O Si O O O O O Hf O O O Hf O Hf O O O O O O O Hf O O O Hf Hf O O O O Hf O O O O O O Hf Hf O Hf O Hf O O Hf O O Hf Hf O O Hf O Hf O Hf O Hf O Hf O O Hf O Hf O O Hf O O O O O O O Hf Hf O O O O Mg Sc O Mg O Sc Sc O O Sc Mg Mg O Mg O O O O Sc O Sc O Mg", "tags": "101011000000111100101101001100010011001110100001010111001011010010110110211222221212112212212221212111111112222111222112211211122212121221211211111111111111111111111111111", "positions_angstrom": [[1.475, 7.431, 11.446], [6.463, 9.793, 5.145], [9.284, 7.066, 11.429], [7.145, 3.904, 5.526], [6.494, 2.56, 13.004], [9.397, 0.84, 8.996], [5.062, 9.721, 5.983], [4.737, 3.018, 6.069], [2.286, 0.317, 6.063], [1.471, 7.931, 7.332], [6.609, 5.971, 8.418], [3.157, 4.156, 7.799], [10.274, 5.623, 14.785], [0.104, 7.517, 12.311], [1.371, 8.091, 8.932], [7.591, 5.288, 12.397], [5.326, 6.929, 8.044], [5.747, 4.28, 6.261], [6.413, 4.504, 15.387], [3.699, 2.698, 7.259], [2.309, 7.454, 10.086], [5.171, 2.632, 10.876], [3.79, 0.089, 5.427], [5.05, 3.079, 12.504], [8.681, 3.822, 6.094], [6.807, 9.943, 8.412], [9.955, 10.382, 10.132], [3.714, 8.309, 10.17], [4.597, 8.189, 5.873], [6.177, 4.528, 7.812], [0.676, 4.201, 8.438], [3.87, 2.239, 9.959], [8.748, 3.639, 7.714], [8.982, 10.395, 5.206], [9.806, 4.225, 14.182], [6.99, 6.076, 9.996], [1.889, 9.407, 6.774], [8.011, 6.479, 7.698], [9.686, 2.314, 9.656], [7.689, 0.691, 9.011], [2.181, 4.463, 9.041], [4.516, 2.015, 8.478], [4.663, 4.558, 12.818], [9.978, 0.842, 7.422], [9.97, 1.032, 5.806], [5.452, 10.163, 7.522], [8.366, 7.775, 5.383], [2.67, 3.328, 10.1], [2.732, 6.909, 7.08], [3.87, 5.582, 15.798], [0.962, 0.732, 5.199], [7.828, 9.103, 15.997], [3.157, 0.898, 10.551], [4.82, 4.371, 15.899], [9.45, 2.54, 5.447], [2.49, 1.681, 6.936], [5.436, 7.794, 12.058], [7.912, 9.303, 5.724], [5.157, 8.748, 10.811], [6.316, 9.038, 9.689], [9.066, 6.73, 6.438], [8.274, 5.816, 11.039], [4.341, 6.862, 6.734], [4.889, 5.607, 5.829], [3.704, 0.465, 12.015], [9.337, 5.275, 5.756], [9.701, 3.789, 9.011], [5.205, 10.309, 11.568], [0.046, 7.358, 6.768], [2.524, 5.889, 9.682], [9.212, 4.786, 10.176], [7.828, 9.237, 7.358], [9.543, 9.308, 22.315], [1.056, 6.669, 18.911], [8.34, 4.755, 17.781], [0.156, 0.558, 22.035], [6.874, 7.558, 23.406], [5.723, 2.308, 23.845], [4.284, 2.306, 22.326], [2.915, 9.299, 23.788], [9.458, 9.29, 20.285], [0.471, 5.808, 23.851], [2.8, 0.494, 15.319], [5.724, 5.811, 23.845], [0.877, 5.648, 16.056], [9.503, 2.046, 20.26], [6.875, 4.059, 23.411], [2.914, 5.803, 23.799], [1.803, 9.568, 19.474], [0.156, 4.056, 22.038], [9.54, 2.308, 22.318], [2.553, 7.555, 19.683], [2.878, 0.556, 21.84], [5.404, 4.056, 22.029], [2.915, 2.298, 23.804], [7.353, 2.643, 18.985], [9.542, 5.808, 22.314], [4.334, 2.295, 20.188], [0.471, 2.305, 23.855], [6.668, 7.228, 18.216], [2.726, 4.509, 18.305], [0.048, 4.0, 18.539], [9.26, 7.756, 17.985], [1.655, 2.999, 17.687], [10.166, 5.932, 17.67], [3.421, 1.911, 17.744], [9.686, 9.481, 16.686], [5.405, 7.554, 22.02], [4.286, 5.804, 22.325], [2.881, 7.544, 21.839], [8.162, 2.312, 23.783], [8.159, 7.765, 19.625], [6.057, 7.28, 14.605], [4.145, 5.942, 20.177], [1.623, 7.553, 23.424], [1.622, 4.053, 23.431], [8.131, 4.058, 21.826], [3.588, 7.623, 18.005], [7.233, 3.218, 16.879], [8.131, 0.562, 21.826], [6.872, 0.559, 23.408], [6.509, 1.369, 16.699], [3.391, 0.667, 19.369], [8.162, 9.309, 23.776], [4.297, 4.159, 19.27], [0.852, 8.622, 16.158], [4.542, 0.999, 16.128], [2.879, 4.046, 21.847], [0.472, 9.306, 23.852], [4.288, 9.304, 22.317], [9.055, 6.312, 15.671], [1.624, 0.554, 23.426], [1.589, 1.705, 19.342], [0.159, 7.559, 22.03], [8.826, 3.916, 19.602], [5.724, 9.308, 23.838], [8.163, 5.812, 23.778], [9.496, 0.341, 18.253], [8.133, 7.556, 21.823], [4.198, 9.219, 20.19], [5.344, 4.071, 17.534], [5.402, 0.558, 22.024], [0.271, 0.308, 19.784], [5.252, 8.616, 18.585], [6.922, 9.469, 19.534], [0.805, 1.41, 13.296], [1.204, 2.761, 15.848], [4.581, 10.283, 17.832], [7.797, 3.894, 13.852], [7.279, 7.183, 16.085], [0.321, 6.554, 13.591], [2.597, 6.962, 16.222], [3.04, 9.789, 12.808], [7.618, 0.525, 14.902], [7.829, 0.768, 19.625], [8.255, 2.546, 15.3], [0.1, 9.009, 12.939], [1.718, 9.533, 14.506], [6.832, 1.084, 11.718], [5.846, 6.09, 12.992], [5.565, 10.412, 14.692], [10.164, 2.272, 14.758], [3.153, 8.196, 14.834], [3.877, 1.882, 12.882], [8.253, 0.502, 12.859], [9.678, 0.374, 15.341], [4.773, 8.716, 13.944], [9.059, 5.901, 20.102], [10.111, 0.294, 12.175], [4.248, 2.922, 15.368], [2.388, 2.172, 14.349]]}, "structure_after_r2SCAN": {"cell_angstrom": [10.5, 10.5, 29.0], "elements": "O O O O O Si Si O Si Si Si O Si Si O O O Si O Si Si O O Si Si Si O O O O O Si O O O O O O O O Si O O O Si O O O O O O O O Si O O O Si Si O Si Si Si O Si O Si O O O O O Hf O O O Hf O Hf O O O O O O O Hf O O O Hf Hf O O O O Hf O O O O O O Hf Hf O Hf O Hf O O Hf O O Hf Hf O O Hf O Hf O Hf O Hf O Hf O O Hf O Hf O O Hf O O O O O O O Hf Hf O O O O Mg Sc O Mg O Sc Sc O O Sc Mg Mg O Mg O O O O Sc O Sc O Mg", "tags": "101011000000111100101101001100010011001110100001010111001011010010110110211222221212112212212221212111111112222111222112211211122212121221211211111111111111111111111111111", "positions_angstrom": [[1.417, 7.276, 11.398], [6.463, 9.793, 5.145], [9.19, 6.934, 11.39], [7.145, 3.904, 5.526], [6.375, 2.298, 12.993], [9.391, 0.794, 8.975], [5.062, 9.721, 5.983], [4.737, 3.018, 6.069], [2.286, 0.317, 6.063], [1.471, 7.931, 7.332], [6.609, 5.971, 8.418], [3.157, 4.156, 7.799], [10.165, 5.232, 14.565], [0.04, 7.282, 12.247], [1.338, 8.048, 8.93], [7.508, 5.081, 12.337], [5.326, 6.929, 8.044], [5.747, 4.28, 6.261], [6.28, 4.231, 15.257], [3.699, 2.698, 7.259], [2.278, 7.379, 10.057], [5.12, 2.422, 10.865], [3.79, 0.089, 5.427], [4.938, 2.827, 12.496], [8.681, 3.822, 6.094], [6.807, 9.943, 8.412], [9.924, 10.248, 10.032], [3.677, 8.235, 10.09], [4.597, 8.189, 5.873], [6.177, 4.528, 7.812], [0.676, 4.201, 8.438], [3.809, 2.122, 9.932], [8.748, 3.639, 7.714], [8.982, 10.395, 5.206], [9.74, 3.843, 13.912], [6.954, 6.009, 9.993], [1.889, 9.407, 6.774], [8.011, 6.479, 7.698], [9.732, 2.246, 9.632], [7.668, 0.694, 9.024], [2.181, 4.409, 9.044], [4.516, 2.015, 8.478], [4.546, 4.315, 12.754], [9.978, 0.842, 7.422], [9.97, 1.032, 5.806], [5.452, 10.163, 7.522], [8.366, 7.775, 5.383], [2.643, 3.243, 10.082], [2.732, 6.909, 7.08], [3.68, 5.231, 15.623], [0.962, 0.732, 5.199], [7.685, 8.69, 15.726], [3.081, 0.754, 10.428], [4.678, 4.065, 15.732], [9.45, 2.54, 5.447], [2.49, 1.681, 6.936], [5.404, 7.602, 11.91], [7.912, 9.303, 5.724], [5.136, 8.623, 10.718], [6.33, 8.984, 9.652], [9.066, 6.73, 6.438], [8.214, 5.671, 11.018], [4.341, 6.862, 6.734], [4.889, 5.607, 5.829], [3.586, 0.25, 11.89], [9.337, 5.275, 5.756], [9.716, 3.725, 8.998], [5.114, 10.149, 11.485], [0.046, 7.358, 6.768], [2.553, 5.827, 9.672], [9.175, 4.67, 10.174], [7.828, 9.237, 7.358], [9.305, 8.81, 22.08], [0.841, 6.224, 18.708], [8.174, 4.337, 17.597], [-0.082, 0.06, 21.8], [6.636, 7.059, 23.171], [5.485, 1.81, 23.61], [4.046, 1.808, 22.091], [2.677, 8.801, 23.553], [9.248, 8.787, 20.047], [0.233, 5.31, 23.616], [2.676, 0.187, 15.165], [5.486, 5.313, 23.61], [0.728, 5.257, 15.856], [9.302, 1.554, 20.025], [6.637, 3.56, 23.176], [2.676, 5.304, 23.564], [1.605, 9.076, 19.273], [-0.082, 3.558, 21.804], [9.302, 1.81, 22.083], [2.369, 7.064, 19.452], [2.64, 0.058, 21.605], [5.165, 3.558, 21.794], [2.677, 1.8, 23.569], [7.156, 2.229, 18.795], [9.304, 5.31, 22.079], [4.127, 1.782, 19.988], [0.233, 1.807, 23.62], [6.464, 6.785, 17.967], [2.528, 4.086, 18.134], [-0.126, 3.545, 18.335], [9.041, 7.284, 17.714], [1.486, 2.567, 17.517], [9.994, 5.478, 17.451], [3.307, 1.553, 17.588], [9.512, 9.055, 16.446], [5.167, 7.056, 21.785], [4.048, 5.306, 22.09], [2.643, 7.046, 21.604], [7.924, 1.814, 23.548], [7.955, 7.291, 19.372], [5.86, 6.957, 14.459], [3.94, 5.447, 19.957], [1.385, 7.055, 23.19], [1.384, 3.555, 23.196], [7.893, 3.56, 21.591], [3.386, 7.183, 17.777], [7.051, 2.858, 16.712], [7.893, 0.064, 21.591], [6.634, 0.06, 23.174], [6.391, 0.973, 16.543], [3.184, 0.188, 19.139], [7.924, 8.81, 23.541], [4.099, 3.655, 19.063], [0.707, 8.233, 15.948], [4.418, 0.657, 15.958], [2.641, 3.548, 21.612], [0.234, 8.808, 23.617], [4.05, 8.806, 22.082], [8.889, 5.85, 15.408], [1.386, 0.056, 23.192], [1.381, 1.183, 19.067], [-0.079, 7.06, 21.796], [8.663, 3.456, 19.4], [5.485, 8.81, 23.604], [7.925, 5.314, 23.543], [9.291, -0.144, 18.042], [7.895, 7.058, 21.588], [4.014, 8.737, 19.949], [5.169, 3.717, 17.359], [5.163, 0.06, 21.789], [0.063, -0.195, 19.572], [5.047, 8.177, 18.327], [6.734, 9.014, 19.278], [0.711, 1.096, 13.154], [1.047, 2.408, 15.679], [4.378, 9.848, 17.585], [7.704, 3.635, 13.75], [7.131, 6.75, 15.878], [0.254, 6.219, 13.436], [2.408, 6.616, 15.983], [2.922, 9.55, 12.641], [7.481, 0.196, 14.737], [7.622, 0.313, 19.363], [8.137, 2.24, 15.173], [-0.011, 8.747, 12.91], [1.599, 9.232, 14.357], [6.739, 0.938, 11.58], [5.725, 5.844, 12.825], [5.443, 10.105, 14.512], [10.024, 1.916, 14.585], [3.014, 7.878, 14.639], [3.742, 1.645, 12.785], [8.143, 0.283, 12.705], [9.538, 0.014, 15.174], [4.645, 8.42, 13.784], [8.858, 5.436, 19.89], [10.003, 0.013, 12.07], [4.162, 2.592, 15.205], [2.252, 1.872, 14.214]]}, "run_times": ["melt and quench of 2 cells with the learned potential PET-MAD, 64 runs (171 atoms): 2,186 to 6,576 s each on 4 vCPUs (AMD EPYC, Intel Xeon).", "r²SCAN relaxation, 127 runs (171 atoms): 106 to 808 s each on 16 vCPUs (AMD EPYC, Intel Xeon).", "HSE06 single point, 4 runs (171 atoms): 643 to 748 s each on 16 vCPUs (AMD EPYC)."]}